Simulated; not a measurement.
{"formula": "Nb3SI3Cl4", "space_group": "P3m1", "property": "one free layer's structure and bands, and the energy to peel it off the crystal", "method": {"name": "r²SCAN+rVV10, with HSE06 for the gap that is marked so", "program": "dft", "known_error": "In our tests its exfoliation energies lay within the wide scatter of measurements for three crystals and 35% under the one measurement for a fourth, the gaps of 11 monolayers were on average a fifth narrower than tunnelling spectra give on a substrate (which itself narrows them), and the ionisation energies of three dichalcogenides were within 0.15 eV of the usual values on a substrate, so that with the narrow gaps their affinities came out 0.4 to 0.6 eV too large, while wide-gap BN's ionisation energy was 1.5 eV too small. Those tests were all without HSE06."}, "notes": ["The layer is polar, so its ionisation energies and affinities are for its lower face and then its upper one, by the heights in its structure.", "The layer's other figures leave out spin–orbit coupling.", "The shortest contact between the crystal's layers is S–Cl.", "The layer was relaxed with about 14 Å of vacuum between its images, keeping its symmetry, and wasn't tested for distortions or unstable vibrations. Its cell is converged to about 0.3% by its stress, with any steps made between relaxations in fixed cells.", "The space group and the ground state are the bulk crystal's, as are the sizes of the errors in the later notes, though their warnings about the method hold for the layer too.", "The remaining notes are on the crystal's structure and ground state.", "With spin–orbit coupling a gap in r²SCAN+rVV10 is usually too narrow, so it needn't be nearer the real one than the gap without."], "caution": "Some of these results are doubtful; see the notes after them.", "values": {"exfoliation_energy_meV_per_Å2": 15.5, "exfoliation_energy_meV_per_atom": 64, "layer_band_gap_eV": 1.13, "layer_gap_is_direct": null, "layer_least_direct_gap_eV": 1.16, "layer_least_direct_gap_at": "a point 0.4 of the way from Γ to K", "layer_band_gap_hse06_eV": 1.69, "layer_band_gap_with_spin_orbit_eV": 0.98, "layer_ionisation_energy_eV": [5.62, 5.77], "layer_electron_affinity_eV": [4.49, 4.65], "layer_step_in_vacuum_level_eV": 0.15, "layer_magnetic_order": "none", "layer_thickness_between_outermost_nuclei_Å": 3.27, "layer_strain_when_freed_percent": 0.0, "layer_spacing_in_the_crystal_Å": 6.35, "shortest_contact_between_layers_Å": 3.7}, "structure": {"free_layer": {"layer_group_in_its_standard_setting": "p3m1", "cell": {"a": 7.236, "b": 7.236, "gamma": 120.0}, "columns": ["element", "x", "y", "height_Å"], "atoms": [["Nb", 0.2013, 0.4027, -0.081], ["Nb", 0.2013, 0.7987, -0.081], ["Nb", 0.5973, 0.7987, -0.081], ["S", 0.3333, 0.6667, 1.636], ["I", 0.3392, 0.1696, 1.554], ["I", 0.8304, 0.1696, 1.554], ["I", 0.8304, 0.6608, 1.554], ["Cl", 0.0077, 0.5039, -1.636], ["Cl", 0.4961, 0.5039, -1.636], ["Cl", 0.4961, 0.9923, -1.636], ["Cl", 0.0, 0.0, -1.282]], "relaxed_in": "r²SCAN+rVV10"}, "bulk_crystal": {"cell": {"a": 7.236, "c": 6.348}, "sites": [["Nb", "3d", 0.132, 0.868, 0], ["S", "1a", 0, 0, 0.2707], ["I", "3d", 0.5029, 0.4971, 0.2569], ["Cl", "1b", "1/3", "2/3", 0.8104], ["Cl", "3d", 0.8371, 0.1629, 0.756]], "relaxed_in": "r²SCAN+rVV10", "starting_structure": "a calculated one, made by putting other elements into a structure from the Materials Project or the Crystallography Open Database and relaxing it with the learned potential PET-OMat"}}, "ground_state": {"method": "r²SCAN+rVV10", "program": "dft", "energy_above_hull_meV_per_atom": 34, "magnetic_order": "none"}, "notes_on_the_results": {"notes": ["The layer's gap comes out indirect, with its valence top at a point 0.4 of the way from Γ to K and its conduction bottom at M, but by under 0.1 eV, too little for the method to settle.", "In HSE06, by the DFT code, at the same positions and without spin–orbit coupling or a dipole correction, the layer's gap is 1.69 eV, direct or nearly so. The crystal's gap in HSE06 is 1.62 eV.", "In the DFT code's r²SCAN+rVV10, with no dipole correction, the layer's gap is 0.98 eV with spin–orbit coupling and 1.13 eV without.", "The remaining notes are on the crystal's structure and ground state.", "At its size, the gap in r²SCAN+rVV10 is typically 20 to 40% too narrow, by our tests, and can be under half the real one."]}, "run_times": {"this_property": ["r²SCAN+rVV10 single point, 8 runs (11 atoms): from 14 s to 48 s (both of those: 80 k-points) on 4 vCPUs (Intel Xeon), summing to 3.4 min.", "r²SCAN+rVV10 single point (11 atoms, 80 k-points): 9 s on 16 vCPUs (Intel Xeon).", "r²SCAN+rVV10 relaxation in a fixed cell, 2 runs (11 atoms, 16 k-points, cell with vacuum): 31 s (4 steps) and 39 s (5 steps) on 4 vCPUs (Intel Xeon).", "r²SCAN+rVV10 single point with band energies, 2 runs (11 atoms, 16 k-points, bands at 14 k-points, cell with vacuum): 37 to 38 s each on 4 vCPUs (Intel Xeon).", "r²SCAN+rVV10 single point with band energies, 2 runs (11 atoms, 16 k-points, bands at 22 k-points, cell with vacuum): 13 to 16 s each on 16 vCPUs (Intel Xeon).", "HSE06 single point with band energies (11 atoms, 36 k-points, bands at 3 k-points, cell with vacuum): 80 s on 32 vCPUs (Intel Xeon).", "HSE06 single point with band energies (11 atoms, 80 k-points, bands at 1 k-point): 48 s on 16 vCPUs (Intel Xeon).", "r²SCAN+rVV10+SOC single point with band energies, 2 runs (11 atoms, 9 k-points, cell with vacuum): 17 s (with a search for the band edges over many further k-points) and 25 s (bands at 10 k-points) on 16 vCPUs (Intel Xeon).", "Together these used 1.7 vCPU-hours."]}}